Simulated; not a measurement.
{"material": "amorphous SiO₂/largely crystalline HfO₂ with an oxide layer of 50% Al and 50% Be, at 3.6×10¹⁴ cations/cm²", "family": "thinner and thicker dipole layers between amorphous silica and largely crystalline hafnia", "design": {"dopant": "Be", "codopant": "Al", "share": 50, "cations": 4}, "added_cations_1e14_per_cm2": {"Al": 1.81, "Be": 1.81}, "method": "Learned potentials made this structure. NEP89 quenched the two films, and PET-MAD relaxed them, and then, with every mass set to 25 u, melted the middle of the stack at 5000 K, held it at 3200 K for 4.5 ps, cooled it to 1400 K in 9 ps and then to 100 K, and relaxed it. r²SCAN at 500 eV (PAW, Γ point, dipole correction) then relaxed it for up to 12 steps, towards 0.12 eV/Å. Atoms tagged 0 stayed where the potentials put them, and those tagged 2 moved as one body. The undoped stacks' and crystalline oxides' values were calculated beforehand in the DFT code, with the same PAW files. A threshold shift is the vacuum step of a blank, which is the same stack with a layer of HfO₂, less this stack's. The blank's layer has as many cations as this one. What HSE06 adds to the blank is taken from a blank with eight. No cell was tested for whether bonds still join the silica to the hafnia.", "check_against_measurements": "At this dose the method failed its check. With La, Al and Y, mean shifts from the blank were 0.165 V off, where predicting no shift gives 0.166, though the three came out in the measured order. From the stack with no layer, which wasn't the check's zero, they were 0.05 V off. The measured values were interpolated or scaled from other doses, and the other elements and quantities are unchecked at this one. Measured with Al alone, in other stacks: +40 mV for each 10¹⁴/cm² (Suarez-Segovia et al., IEEE Electron Device Letters), and +0.12 V for 0.56 nm of its oxide (Zheng et al., IEEE Transactions on Electron Devices, 2022). No measured shift was compared for Be.", "limits": "There is no silicon channel, gate metal or fixed charge, and the layer was put at the interface by hand. The potentials have no explicit long-range electrostatics. PET-MAD's energies favour large dipoles more than r²SCAN's do, so it probably exaggerates differences between layers. The slab's free faces can set its gap. The melt's height is fixed by an assumed volume for each oxide, which the added thickness mostly repeats.", "note": "This is one small glass. Its step scatters from glass to glass by 0.6 to 1.2 V, depending on the layer, so only the mean of many is a prediction. A state's shares are as the DFT code divides it among the atoms, and another division would give other shares.", "zero_of_the_shifts": "The blank only adds HfO₂ to HfO₂, which should shift nothing, yet its vacuum step lies 0.21 ± 0.05 V from that of the stack with no layer, for an unknown cause. So the zero of these shifts is unsure by about that much, and those from the blank were mostly more negative than the measured ones.", "threshold_shift_of_all_cells_V": {"mean": 0.135, "standard_error": 0.071, "cells": 126, "mean_from_the_stack_with_no_layer": 0.341}, "r2SCAN": {"vacuum_step_hafnia_less_silica_eV": 0.214, "slab_gap_eV": 3.817, "highest_filled_state_shares": {"O": 0.96, "Si": 0.0, "Hf": 0.04, "Be": 0.0, "Al": 0.0}, "lowest_empty_state_shares": {"O": 0.65, "Si": 0.33, "Hf": 0.01, "Be": 0.01, "Al": 0.0}, "threshold_shift_V": -1.443, "largest_force_left_eV_per_angstrom": 0.104, "dopants": {"Al": {"effective_coordination_number": 3.93, "oxygen_bond_angstrom": 1.772, "share_of_its_oxygens_on_Si": 0.62, "share_of_its_oxygens_on_Hf": 0.5}, "Be": {"effective_coordination_number": 2.83, "oxygen_bond_angstrom": 1.569, "share_of_its_oxygens_on_Si": 0.8, "share_of_its_oxygens_on_Hf": 0.4}}, "Si_O_Si_bridges": 41, "oxygens_on_one_Si": 14, "O_O_bonds": 0}, "structure_from_the_learned_potentials": {"cell_angstrom": [10.5, 10.5, 27.0], "elements": "O Si Si O O O Si O O O O Si O Si Si O Si Si O O O Si Si O O O O O O O O O Si O O O Si Si O O O Si O O O O Si O Si O Si O O O O Si O O Si Si O O Si Si O O Si O Si O O O Hf O O Hf O O Hf O O O Hf Hf Hf O O Hf O O Hf O O Hf O O O Hf O O O O O O Hf Hf O O O O O O O O O O O Hf Hf O O O O O O Hf Hf O O Hf O O Hf Hf Hf O O O O Hf O Hf Hf Hf O O O Be O Al Al Be O", "tags": "110111100111101011111011101101111001010000000011000001100111110010010000122122112221122122111222111111122111211212221221112122122211222221111221111111111", "positions_angstrom": [[0.848, 2.244, 9.531], [1.714, 8.235, 9.248], [0.545, 3.571, 8.637], [4.468, 0.275, 11.608], [0.244, 4.66, 9.785], [8.895, 2.578, 10.796], [5.836, 0.675, 12.441], [4.433, 6.752, 5.05], [5.133, 9.379, 5.546], [8.628, 8.324, 11.644], [4.862, 5.525, 9.28], [0.783, 5.143, 11.236], [9.012, 9.219, 14.352], [8.955, 9.348, 6.687], [8.341, 6.096, 13.613], [5.259, 4.156, 5.106], [2.958, 5.197, 12.847], [9.139, 6.879, 11.055], [9.077, 3.923, 16.551], [6.759, 1.327, 9.594], [0.222, 6.664, 11.313], [8.358, 6.497, 7.94], [4.17, 9.278, 10.998], [6.483, 2.11, 11.953], [5.392, 0.653, 13.972], [4.256, 7.725, 7.487], [8.714, 6.643, 9.507], [2.423, 5.153, 11.325], [6.817, 6.023, 7.864], [6.971, 9.975, 12.283], [8.352, 5.829, 11.996], [7.476, 4.911, 14.246], [6.274, 10.387, 9.093], [9.848, 2.943, 7.663], [9.446, 10.3, 7.901], [7.186, 7.406, 13.717], [4.066, 5.213, 5.484], [4.494, 10.467, 15.129], [5.896, 3.523, 7.516], [5.955, 1.586, 5.591], [10.474, 4.151, 5.373], [6.244, 3.152, 5.97], [1.408, 8.662, 7.724], [2.59, 8.597, 5.483], [10.284, 9.016, 5.761], [8.441, 7.936, 7.26], [7.288, 2.549, 10.568], [9.824, 0.285, 10.524], [6.064, 0.06, 6.204], [7.864, 3.404, 5.784], [1.165, 8.214, 6.19], [2.559, 4.74, 5.036], [1.379, 4.453, 7.54], [7.773, 9.51, 9.534], [4.504, 8.168, 12.129], [1.242, 4.994, 5.988], [0.971, 6.608, 6.019], [2.482, 6.775, 9.076], [10.362, 1.785, 10.789], [9.521, 9.733, 9.4], [5.371, 9.281, 9.855], [6.866, 3.951, 9.836], [9.262, 3.897, 6.448], [3.867, 6.323, 8.277], [2.728, 9.093, 10.223], [5.434, 0.229, 7.704], [4.122, 8.143, 5.889], [0.119, 8.557, 9.69], [6.134, 4.733, 8.578], [9.126, 5.378, 7.09], [7.634, 10.082, 6.047], [3.843, 5.244, 7.083], [2.176, 0.839, 17.064], [5.478, 7.736, 20.147], [5.477, 10.459, 19.953], [9.67, 8.879, 16.106], [8.978, 7.735, 20.145], [7.23, 5.249, 21.908], [1.761, 4.233, 17.971], [6.854, 1.367, 18.307], [8.98, 10.458, 19.954], [0.227, 2.808, 21.958], [8.978, 3.956, 21.535], [9.852, 1.987, 16.291], [6.335, 9.772, 17.865], [3.727, 5.25, 21.908], [8.976, 2.484, 20.145], [5.13, 7.219, 13.807], [3.727, 8.058, 21.96], [7.227, 2.808, 21.964], [8.894, 5.506, 17.772], [0.313, 5.615, 18.315], [4.369, 8.802, 14.939], [8.979, 9.205, 21.537], [0.228, 8.057, 21.96], [0.229, 10.5, 21.911], [0.355, 2.473, 14.788], [3.568, 4.171, 15.49], [4.622, 6.109, 15.702], [9.819, 6.332, 14.187], [8.068, 1.752, 15.47], [1.803, 5.209, 16.126], [2.559, 2.802, 16.422], [0.227, 5.25, 21.908], [1.978, 3.955, 21.535], [7.272, 3.503, 15.555], [4.542, 5.454, 13.069], [7.228, 6.547, 18.385], [7.228, 10.498, 21.911], [3.701, 1.507, 18.364], [9.248, 7.001, 16.622], [8.98, 5.209, 19.951], [6.644, 4.236, 17.377], [1.979, 10.458, 19.954], [5.478, 5.21, 19.952], [5.478, 2.484, 20.148], [2.689, 3.713, 13.599], [5.478, 3.956, 21.535], [7.227, 6.62, 20.435], [0.281, 4.288, 12.477], [5.258, 2.996, 15.622], [0.629, 2.46, 17.963], [1.978, 2.484, 20.146], [8.074, 9.462, 17.171], [3.728, 2.808, 21.961], [3.728, 1.369, 20.436], [5.291, 2.455, 17.658], [7.228, 8.057, 21.962], [1.977, 5.209, 19.952], [1.978, 9.205, 21.536], [5.363, 8.103, 17.305], [3.521, 6.666, 18.281], [0.227, 6.62, 20.434], [5.479, 9.206, 21.537], [0.226, 1.369, 20.435], [1.977, 7.736, 20.144], [3.728, 10.499, 21.912], [0.257, 0.142, 16.637], [4.028, 4.257, 17.704], [3.209, 7.908, 16.7], [1.272, 7.895, 15.871], [7.227, 1.37, 20.437], [3.727, 6.62, 20.434], [5.397, 5.97, 17.736], [5.329, 0.354, 16.496], [0.754, 1.717, 12.091], [3.008, 0.533, 15.255], [7.578, 9.255, 11.089], [2.232, 6.314, 13.762], [1.014, 2.931, 13.286], [0.923, 6.388, 14.988], [8.061, 8.823, 13.26], [2.908, 9.548, 17.542]]}, "structure_after_r2SCAN": {"cell_angstrom": [10.5, 10.5, 27.0], "elements": "O Si Si O O O Si O O O O Si O Si Si O Si Si O O O Si Si O O O O O O O O O Si O O O Si Si O O O Si O O O O Si O Si O Si O O O O Si O O Si Si O O Si Si O O Si O Si O O O Hf O O Hf O O Hf O O O Hf Hf Hf O O Hf O O Hf O O Hf O O O Hf O O O O O O Hf Hf O O O O O O O O O O O Hf Hf O O O O O O Hf Hf O O Hf O O Hf Hf Hf O O O O Hf O Hf Hf Hf O O O Be O Al Al Be O", "tags": "110111100111101011111011101101111001010000000011000001100111110010010000122122112221122122111222111111122111211212221221112122122211222221111221111111111", "positions_angstrom": [[0.841, 2.31, 9.611], [1.694, 8.259, 9.247], [0.545, 3.571, 8.637], [4.348, 0.458, 11.502], [0.148, 4.728, 9.697], [8.831, 2.559, 10.805], [5.651, 0.849, 12.437], [4.433, 6.752, 5.05], [5.133, 9.379, 5.546], [8.458, 8.438, 11.638], [4.854, 5.516, 9.272], [0.542, 5.2, 11.198], [8.671, 9.524, 14.375], [8.955, 9.348, 6.687], [7.939, 6.344, 13.632], [5.259, 4.156, 5.106], [2.615, 5.431, 12.906], [8.885, 6.956, 11.1], [8.58, 4.24, 16.579], [6.671, 1.397, 9.608], [-0.052, 6.69, 11.354], [8.358, 6.497, 7.94], [4.077, 9.426, 10.988], [6.361, 2.25, 11.949], [5.078, 0.867, 13.924], [4.256, 7.725, 7.487], [8.606, 6.698, 9.519], [2.168, 5.32, 11.366], [6.817, 6.023, 7.864], [6.796, 10.141, 12.284], [7.986, 5.987, 12.027], [6.966, 5.256, 14.288], [6.247, 10.442, 9.111], [9.848, 2.943, 7.663], [9.446, 10.3, 7.901], [6.867, 7.702, 13.714], [4.066, 5.213, 5.484], [4.096, 10.795, 15.099], [5.896, 3.523, 7.516], [5.955, 1.586, 5.591], [10.474, 4.151, 5.373], [6.244, 3.152, 5.97], [1.408, 8.662, 7.724], [2.59, 8.597, 5.483], [10.284, 9.016, 5.761], [8.441, 7.936, 7.26], [7.23, 2.596, 10.589], [9.866, 0.312, 10.513], [6.064, 0.06, 6.204], [7.864, 3.404, 5.784], [1.165, 8.214, 6.19], [2.559, 4.74, 5.036], [1.379, 4.453, 7.54], [7.736, 9.614, 9.538], [4.309, 8.382, 12.184], [1.242, 4.994, 5.988], [0.971, 6.608, 6.019], [2.495, 6.81, 9.085], [10.322, 1.822, 10.848], [9.502, 9.755, 9.418], [5.353, 9.352, 9.916], [6.886, 3.996, 9.828], [9.262, 3.897, 6.448], [3.867, 6.323, 8.277], [2.678, 9.192, 10.164], [5.434, 0.229, 7.704], [4.122, 8.143, 5.889], [0.092, 8.562, 9.675], [6.134, 4.733, 8.578], [9.126, 5.378, 7.09], [7.634, 10.082, 6.047], [3.843, 5.244, 7.083], [1.706, 1.231, 17.013], [4.939, 8.185, 20.169], [4.938, 10.908, 19.976], [9.24, 9.204, 16.153], [8.439, 8.185, 20.168], [6.691, 5.699, 21.93], [1.245, 4.592, 18.035], [6.347, 1.793, 18.315], [8.441, 10.908, 19.976], [-0.312, 3.258, 21.98], [8.439, 4.406, 21.557], [9.363, 2.312, 16.284], [5.882, 10.167, 17.88], [3.188, 5.699, 21.931], [8.437, 2.934, 20.168], [4.812, 7.485, 13.927], [3.188, 8.507, 21.983], [6.688, 3.257, 21.986], [8.344, 5.849, 17.792], [-0.234, 5.919, 18.314], [3.949, 9.127, 14.92], [8.44, 9.655, 21.559], [-0.311, 8.507, 21.982], [-0.31, 10.95, 21.933], [-0.025, 2.734, 14.828], [3.108, 4.574, 15.559], [4.199, 6.491, 15.758], [9.421, 6.524, 14.197], [7.604, 2.118, 15.396], [1.335, 5.561, 16.186], [2.13, 3.18, 16.466], [-0.312, 5.7, 21.931], [1.44, 4.405, 21.557], [6.791, 3.846, 15.607], [4.177, 5.747, 13.175], [6.731, 6.987, 18.416], [6.689, 10.948, 21.933], [3.191, 1.889, 18.382], [8.732, 7.33, 16.618], [8.441, 5.659, 19.973], [6.185, 4.672, 17.425], [1.44, 10.908, 19.976], [4.94, 5.659, 19.974], [4.94, 2.934, 20.17], [2.346, 3.956, 13.665], [4.94, 4.406, 21.558], [6.688, 7.07, 20.457], [-0.011, 4.297, 12.373], [4.788, 3.38, 15.693], [0.133, 2.808, 17.954], [1.44, 2.933, 20.168], [7.612, 9.863, 17.153], [3.189, 3.258, 21.983], [3.189, 1.819, 20.459], [4.764, 2.878, 17.725], [6.69, 8.507, 21.984], [1.438, 5.659, 19.974], [1.439, 9.655, 21.558], [4.876, 8.513, 17.327], [3.014, 7.102, 18.3], [-0.312, 7.069, 20.456], [4.94, 9.655, 21.559], [-0.312, 1.819, 20.458], [1.438, 8.185, 20.166], [3.189, 10.949, 21.934], [-0.208, 0.486, 16.647], [3.538, 4.676, 17.767], [2.752, 8.31, 16.708], [0.803, 8.224, 15.855], [6.688, 1.819, 20.459], [3.188, 7.07, 20.456], [4.91, 6.386, 17.807], [4.886, 0.69, 16.478], [0.646, 1.779, 12.195], [2.625, 0.912, 15.206], [7.432, 9.38, 11.1], [1.82, 6.507, 13.81], [0.752, 3.067, 13.348], [0.49, 6.686, 15.016], [7.725, 9.087, 13.319], [2.407, 9.948, 17.518]]}, "run_times": ["melt and quench of 2 cells with the learned potential PET-MAD, 64 runs (153 atoms): 2,022 to 5,559 s each on 4 vCPUs (AMD EPYC, Intel Xeon).", "r²SCAN relaxation, 128 runs (153 atoms): 87 to 717 s each on 16 vCPUs (AMD EPYC, Intel Xeon).", "HSE06 single point, 4 runs (153 atoms): 352 to 826 s each on 16 vCPUs (AMD EPYC, Intel Xeon)."]}